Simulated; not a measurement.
{"formula": "VFeRh14", "space_group": "P4/mmm", "property": "Bader charges", "method": {"name": "r²SCAN, with Bader's analysis of the density", "program": "our DFT code", "known_error": "In our tests on over 100 crystals, our DFT code's and VASP's mean charges of an element differed by 0.01 e in the median, and by about 0.3 e at most, in perchlorates, where our DFT code's match a calculation with all the electrons."}, "notes": ["Sites are numbered by element in the order of the structure's list, and are given only where an element's atoms differ by 0.05 e or more.", "A Bader charge is not an oxidation state: in a salt it's usually smaller, and in an alloy it also counts how the atoms share the space.", "Our own script averages the atoms' charges, and gives any maximum of the density on a bond between two like atoms of a non-metal or metalloid to those atoms.", "Electrons between the atoms, as in an electride, count as an atom's unless the density has a maximum there.", "The remaining notes are on the crystal's structure and ground state.", "r²SCAN puts the magnetic metals Cr, Fe and Co too low in energy beside many of their compounds, so one that has been made can seem unstable, most of all where that element is among its competing phases.", "r²SCAN can give a metal moments that are too large, or that the real one lacks, and can choose the wrong order."], "structure": {"cell": {"a": 5.359, "c": 7.57}, "sites": [["V", "1a", 0, 0, 0], ["Fe", "1c", 0.5, 0.5, 0], ["Rh", "1b", 0, 0, 0.5], ["Rh", "1d", 0.5, 0.5, 0.5], ["Rh", "2e", 0, 0.5, 0.5], ["Rh", "2f", 0, 0.5, 0], ["Rh", "8r", 0.2488, 0.2488, 0.2463]], "relaxed_in": "r²SCAN", "starting_structure": "a calculated one from the Alexandria database"}, "values": {"mean_charges_e": {"V": 1.29, "Fe": 0.78, "Rh": -0.15}, "charges_of_unlike_sites_e": {"Rh1": 0.03, "Rh2": -0.02, "Rh3": -0.04, "Rh4": -0.29, "Rh5": -0.18}, "mean_basin_volumes_Å3": {"V": 9.1, "Fe": 9.8, "Rh": 14.2}}, "ground_state": {"method": "r²SCAN", "program": "our DFT code", "energy_above_hull_meV_per_atom": 18, "magnetic_order": "antiferromagnetic"}, "run_times": {"this_property": ["Our DFT code, r²SCAN single point with Bader charges (32 atoms, 360 k-points, spin-polarised): 96 s on 16 vCPUs (AMD EPYC)."]}}